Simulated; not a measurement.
{"formula": "NaZn2GaBr6", "space_group": "C2/c", "property": "electric field gradients and quadrupole couplings", "method": {"name": "r²SCAN+rVV10", "program": "dft", "known_error": "In our tests on 74 crystals, 83 quadrupole couplings of various elements lay typically 10% from the measured ones, and within 25% four times in five, though small ones can be far off."}, "notes": ["The gradients are for atoms at rest. Vzz is the tensor's principal value of largest size. A coupling is the size of eQVzz/h, for the isotope's tabulated quadrupole moment Q (Stone, IAEA, INDC(NDS)-0833, 2021). A site's number counts its element's sites in the structure's order.", "The remaining notes are on the crystal's structure and ground state.", "The gap of a halide in r²SCAN+rVV10 is typically 25 to 35% too narrow, by our tests."], "caution": "Some of these results are doubtful; see the notes after them.", "values": {"sites": {"Na": {"Vzz_1e21_V_per_m2": -0.63, "asymmetry": 0.09, "isotope": "23Na", "quadrupole_coupling_size_MHz": 1.59, "highest_NQR_line_MHz": 0.796}, "Zn": {"Vzz_1e21_V_per_m2": 2.54, "asymmetry": 0.94, "isotope": "67Zn", "quadrupole_coupling_size_MHz": 7.48, "highest_NQR_line_MHz": 2.0}, "Ga": {"Vzz_1e21_V_per_m2": 0.9, "asymmetry": 0.78, "isotope": "69Ga", "quadrupole_coupling_size_MHz": 3.73, "highest_NQR_line_MHz": 2.04}, "Br1": {"Vzz_1e21_V_per_m2": 23.7, "asymmetry": 0.09, "Vzz_axis": "towards a neighbouring Zn", "isotope": "79Br", "quadrupole_coupling_size_MHz": 177, "highest_NQR_line_MHz": 88.4}, "Br2": {"Vzz_1e21_V_per_m2": 26.9, "asymmetry": 0.3, "Vzz_axis": "towards a neighbouring Zn", "isotope": "79Br", "quadrupole_coupling_size_MHz": 201, "highest_NQR_line_MHz": 102}, "Br3": {"Vzz_1e21_V_per_m2": -25.2, "asymmetry": 0.72, "Vzz_axis": "at 89° to its shortest bond (to Zn)", "isotope": "79Br", "quadrupole_coupling_size_MHz": 188, "highest_NQR_line_MHz": 102}}}, "structure": {"cell": {"a": 13.573, "b": 12.906, "c": 6.916, "beta": 99.25}, "sites": [["Na", "4e", 0, 0.2238, 0.25], ["Zn", "8f", 0.1967, 0.0867, 0.7886], ["Ga", "4e", 0, 0.5981, 0.25], ["Br", "8f", 0.1258, 0.4042, 0.159], ["Br", "8f", 0.1278, 0.2368, 0.6238], ["Br", "8f", 0.137, 0.0705, 0.1058]], "relaxed_in": "r²SCAN+rVV10", "starting_structure": "a calculated one from the Alexandria database"}, "ground_state": {"method": "r²SCAN+rVV10", "program": "dft", "energy_above_hull_meV_per_atom": 71, "magnetic_order": "none"}, "notes_on_the_results": {"notes": ["By Löwdin's projections, Br1's p orbital along the axis of Vzz holds 1.75 electrons, and the two across it 1.89 each on average; Br2's p orbital along the axis of Vzz holds 1.73 electrons, and the two across it 1.92 each on average; Br3's p orbital along the axis of Vzz holds 1.98 electrons, and the two across it 1.82 each on average. These counts move charge from anions to cations, so they compare only between sites with like neighbours, and to about 0.03 electron. In our tests an imbalance of under 0.2 electron followed the gradient poorly.", "Where the asymmetry is near 1, Vzz's sign and axis say little."]}, "run_times": {"this_property": ["r²SCAN+rVV10 single point with electric field gradients (20 atoms, 75 k-points): 10 s on 16 vCPUs (Intel Xeon).", "r²SCAN+rVV10 single point (20 atoms, 75 k-points): 14 s on 16 vCPUs (Intel Xeon).", "Together these used 6.4 vCPU-minutes."]}}